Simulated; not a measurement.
{"formula": "ErPt2", "space_group": "Fd-3m", "property": "plasma frequency and Fermi velocity", "method": {"name": "r²SCAN", "program": "Our DFT code and BoltzTraP2 26.3.1", "known_error": "In our tests on 28 metals, its plasma frequencies missed the measured ones by 13% in the median and were mostly too high, most of all in the magnets Fe and FeSn, at 1.7 and 2.6 times the measured."}, "notes": ["BoltzTraP2 interpolated the bands from 72 irreducible k-points. The sums over the Fermi surface are at 300 K, without spin–orbit coupling. The plasma frequency is Drude's, unscreened. All electrons are taken to have one mean free path λ, which isn't calculated. Correlations that make electrons heavier are left out.", "The remaining notes are on the crystal's structure and ground state.", "Er is calculated as trivalent, with its 4f electrons held in the core, so their moment and levels are left out. Its PAW file is pslibrary's, regenerated with an added f projector that was set by agreement with VASP.", "The ground state's values with spin–orbit coupling are our DFT code's without it, plus the changes that VASP finds in r²SCAN, since our DFT code can't add it with our PAW files that hold 4f electrons in the core."], "values": {"plasma_frequency_eV": 3.96, "rms_fermi_velocity_1e5_m_per_s": 4.69, "resistivity_times_mean_free_path_1e-16_ohm_m2": 15.7}, "structure": {"origin_choice": 2, "cell": {"a": 7.6}, "sites": [["Er", "8a", 0.125, 0.125, 0.125], ["Pt", "16d", 0.5, 0.5, 0.5]], "relaxed_in": "r²SCAN", "starting_structure": "a measured one from the Crystallography Open Database"}, "ground_state": {"method": "r²SCAN", "program": "our DFT code", "energy_above_hull_meV_per_atom": 58, "magnetic_order_without_4f_moments": "none"}, "notes_on_the_results": {"notes": ["On their own k-mesh, these sums have 0.50 states per eV and atom at the Fermi level."]}, "run_times": {"this_property": ["Our DFT code, r²SCAN single point with band energies, 3 runs (6 atoms, 432 k-points): from 7 s (bands at 35 k-points) to 19 s (bands at 320 k-points) on 4 vCPUs (AMD EPYC), summing to 35 s.", "BoltzTraP2, band interpolation and Boltzmann transport, 2 runs (6 atoms, 4 bands): 6 s (35 irreducible k-points) and 6 s (72 irreducible k-points) on 4 vCPUs (AMD EPYC).", "Together these used 3.1 vCPU-minutes."]}}